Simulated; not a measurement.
{"formula": "MnNbO4", "space_group": "C2/m", "property": "surface energy and band edges", "of": {"face": "(1 0 0)", "termination": "O, with Nb at 0.54 Å beneath it as cut"}, "method": {"name": "r²SCAN+U (U = 1.7 eV on Mn) on a slab", "program": "dft", "known_error": "Magnets with a gap are untested, and on ten faces of other crystals ionisation energies were on average 0.8 eV too low in r²SCAN and 0.4 eV off in HSE06, and up to 1.7 and 1.1 too low. No slab in those tests had a U."}, "notes": ["The slab was started in the crystal's magnetic order, and no other was tried at the face.", "The moments are sizes, for each element's outermost atoms, however deep those lie. Each is within a sphere whose radius is about 0.4 of its atom's shortest bond, so a change in that bond at the face changes the value by that alone.", "The cut breaks 7.5 Nb–O (1.89 Å) bonds per nm², for the two new faces together.", "The slab is bare and stoichiometric. A learned potential (PET-OMat) chose its cut and starting positions, from which r²SCAN+U relaxed it, with its middle held. A reconstruction may have been missed.", "The remaining notes are on the crystal's structure and ground state.", "In our tests on oxides, the gap in r²SCAN with a U missed measured ones by 0.5 eV on average, and was about as often too wide as too narrow.", "r²SCAN+U can choose the wrong magnetic order, or give one to a crystal that really has none."], "caution": "Some of these results are doubtful; see the notes after them.", "values": {"surface_energy_J_per_m2": 0.82, "ionisation_energy_eV": 8.13, "electron_affinity_eV": 7.5, "gap_at_face_eV": 0.63, "tensile_surface_stress_averaged_over_directions_N_per_m": 1.5, "outer_atoms_move_out_from_slab_middle_A": {"O": 1.01}, "moment_within_spheres_of_topmost_atoms_μB": {"Mn": 3.26}, "their_moment_within_spheres_in_the_crystal_μB": {"Mn": 3.33}}, "structure": {"cell": {"a": 12.058, "b": 3.858, "c": 6.93, "beta": 106.65}, "sites": [["Mn", "4i", 0.2007, 0, 0.3075], ["Nb", "4i", 0.105, 0, 0.7319], ["O", "4i", 0.0584, 0, 0.3711], ["O", "4i", 0.1314, 0, 0.9955], ["O", "4i", 0.266, 0, 0.6647], ["O", "4i", 0.36, 0, 0.2982]], "relaxed_in": "r²SCAN+U (U = 1.7 eV on Mn)", "starting_structure": "a calculated one from the Alexandria database", "slab": {"atoms": 72, "thickness_A": 17.3, "surface_cell": {"a": 3.86, "b": 13.86, "gamma": 90.0}}}, "ground_state": {"method": "r²SCAN+U", "program": "dft", "energy_above_hull_meV_per_atom": 27, "magnetic_order": "antiferromagnetic"}, "notes_on_the_results": {"notes": ["Relaxing forms new Nb–O bonds of 1.70 Å in place of severed ones.", "It moves O atoms by up to 2.4 Å, so the values are of a face that has rearranged, and may no longer end as it was cut.", "A calculation of the band edges in HSE06 failed.", "In the slab's middle, the orbitals that have a U started from the crystal's own filling. Near its faces they went on from a thinner slab's, which had started from that too. The free atoms were slightly shaken. Some or all of the outer Mn ions ended in another filling than the crystal's. The outer ions' other fillings weren't searched, and one may lie lower.", "Another cut of this face gives 0.82 J/m².", "The remaining notes are on the crystal's structure and ground state.", "Another structure of this formula, one built by analogy in space group Cmmm, lies 7 meV per atom below the crystal."]}, "run_times": {"this_property": ["The learned potential PET-OMat, first guess at the structure, which DFT may not use (24 atoms): 11 s on 4 vCPUs (AMD EPYC).", "The learned potential PET-OMat, screening and relaxations of candidate slabs, 4 runs: from 10 s (at most 96 atoms) to 7.1 min (at most 96 atoms, 13 faces) on 16 vCPUs, summing to 12 min.", "r²SCAN+U relaxation in a fixed cell, 11 runs (spin-polarised): from 1.7 min (48 atoms, 12 k-points, cell with vacuum, 6 steps) to 8.6 min (72 atoms, 12 k-points, cell with vacuum, 6 steps) on 16 vCPUs, summing to 45 min.", "r²SCAN+U single point, 14 runs (spin-polarised): from 16 s (48 atoms, 10 k-points, cell with vacuum) to 13 min (216 atoms, 9 k-points, cell with vacuum) on 16 vCPUs, summing to 45 min.", "r²SCAN+U single point with band energies, 6 runs (spin-polarised): from 6 s (24 atoms, 36 k-points, bands at 1 k-point) to 31 min (216 atoms, 9 k-points, bands at 14 k-points, cell with vacuum) on 16 vCPUs, summing to 47 min.", "HSE06 single point with band energies (24 atoms, 36 k-points, bands at 3 k-points, spin-polarised): 2.2 min on 16 vCPUs (Intel Xeon).", "HSE06 single point, unfinished, 3 runs (48 atoms, 10 k-points, spin-polarised, cell with vacuum): 6.7 to 10 h each on 16 vCPUs (Intel Xeon), summing to 27 h.", "Together these used 467 vCPU-hours.", "These runs were for 4 cuts of its faces together."]}}